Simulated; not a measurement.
{"material": "amorphous SiO₂/largely crystalline HfO₂ with an oxide layer of 50% B and 50% Ca", "family": "dipole layers between amorphous silica and largely crystalline hafnia", "design": {"dopant": "Ca", "codopant": "B", "share": 50}, "added_cations_1e14_per_cm2": {"B": 3.63, "Ca": 3.63}, "method": "Learned potentials made this structure. NEP89 quenched the two films, and PET-MAD relaxed them, and then, with every mass set to 25 u, melted the middle of the stack at 5000 K, held it at 3200 K for 4.5 ps, cooled it to 1400 K in 9 ps and then to 100 K, and relaxed it. r²SCAN at 500 eV (PAW, Γ point, dipole correction) then relaxed it for up to 12 steps, towards 0.12 eV/Å. Atoms tagged 0 stayed where the potentials put them, and those tagged 2 moved as one body. The undoped stacks' and crystalline oxides' values were calculated beforehand in the DFT code, with the same PAW files. A threshold shift is the vacuum step of a blank, which is the same stack with a layer of HfO₂, less this stack's.", "check_against_measurements": "This method missed its check: for six elements, differences between mean shifts were 0.32 V off, where 0.25 was allowed and predicting no change gives 0.44. That supports a large change's direction, and not its size. The other quantities are unchecked. No measured shift was compared for B. No measured shift was compared for Ca.", "limits": "There is no silicon channel, gate metal or fixed charge, and the layer was put at the interface by hand. The potentials have no explicit long-range electrostatics. PET-MAD's energies favour large dipoles more than r²SCAN's do, so it probably exaggerates differences between layers. The slab's free faces can set its gap. The melt's height is fixed by an assumed volume for each oxide, which the added thickness mostly repeats.", "note": "This is one small glass. Its step scatters from glass to glass by 0.6 to 1.2 V, depending on the layer, so only the mean of many is a prediction. A state's shares are as the DFT code divides it among the atoms, and another division would give other shares.", "zero_of_the_shifts": "The blank only adds HfO₂ to HfO₂, which should shift nothing, yet its vacuum step lies 0.26 ± 0.05 V from that of the stack with no layer, for an unknown cause. So the zero of these shifts is unsure by about that much, and those from the blank were mostly more negative than the measured ones.", "threshold_shift_of_all_cells_V": {"mean": -0.657, "standard_error": 0.076, "cells": 128, "mean_from_the_stack_with_no_layer": -0.392}, "r2SCAN": {"vacuum_step_hafnia_less_silica_eV": -1.657, "slab_gap_eV": 3.886, "highest_filled_state_shares": {"O": 0.95, "Si": 0.01, "Hf": 0.01, "Ca": 0.01, "B": 0.02}, "lowest_empty_state_shares": {"O": 0.4, "Si": 0.0, "Hf": 0.59, "Ca": 0.0, "B": 0.0}, "threshold_shift_V": 0.691, "largest_force_left_eV_per_angstrom": 0.07, "dopants": {"B": {"effective_coordination_number": 2.95, "oxygen_bond_angstrom": 1.37, "share_of_its_oxygens_on_Si": 0.27, "share_of_its_oxygens_on_Hf": 0.45}, "Ca": {"effective_coordination_number": 5.27, "oxygen_bond_angstrom": 2.378, "share_of_its_oxygens_on_Si": 0.32, "share_of_its_oxygens_on_Hf": 0.68}}, "Si_O_Si_bridges": 43, "oxygens_on_one_Si": 10, "O_O_bonds": 0}, "HSE06_on_that_structure": {"vacuum_step_hafnia_less_silica_eV": -1.785, "slab_gap_eV": 4.97}, "structure_from_the_learned_potentials": {"cell_angstrom": [10.5, 10.5, 29.0], "elements": "O Si Si Si O O O Si O O O O O O O Si O O Si Si O O Si O O Si O O Si O Si O Si O Si O O O Si O O O O O Si Si O O O Si O O O O Si O O Si O O O O O Si O Si O Si Si Si O O O O Hf O O O Hf Hf O Hf O Hf Hf O O Hf O O O O Hf O O O O Hf Hf O O O Hf O O Hf O O O O Hf O Hf Hf O O Hf Hf Hf O O O O O O O O O Hf O O Hf Hf Hf Hf O O O O Hf O O O O O Ca O O B B Ca O O B Ca O O O B Ca O O", "tags": "000101011001010100111011011100010111100000010000100101010111101011000101121212111112222212121112122222221121222112121211212212111121221211222111111111111111111111", "positions_angstrom": [[7.743, 0.365, 5.782], [9.655, 6.299, 8.4], [7.18, 1.645, 6.657], [8.283, 8.234, 10.535], [1.966, 5.513, 5.984], [2.514, 4.036, 9.846], [10.245, 7.582, 7.615], [2.588, 9.32, 10.574], [1.3, 9.902, 11.41], [6.762, 8.245, 5.587], [7.498, 1.3, 8.235], [9.282, 1.022, 10.499], [8.402, 5.485, 7.75], [6.196, 1.232, 11.771], [0.429, 5.288, 8.322], [6.291, 7.871, 12.57], [3.124, 0.401, 7.008], [3.268, 7.054, 7.746], [3.298, 0.006, 14.787], [1.066, 3.774, 10.548], [7.112, 7.419, 11.27], [9.973, 4.476, 6.03], [3.848, 6.646, 11.306], [6.061, 9.449, 12.817], [5.882, 6.712, 7.574], [1.572, 8.009, 14.448], [9.374, 8.821, 11.54], [9.878, 0.507, 13.001], [1.796, 0.036, 7.878], [5.55, 1.588, 6.457], [4.544, 6.226, 8.332], [2.697, 7.73, 10.937], [3.195, 3.532, 8.424], [9.045, 7.062, 9.694], [3.117, 5.37, 13.786], [8.984, 3.39, 12.058], [0.476, 4.742, 11.706], [1.057, 1.199, 8.772], [6.973, 10.341, 8.784], [4.412, 6.795, 5.448], [4.245, 4.676, 7.95], [9.366, 8.758, 5.596], [4.045, 2.17, 8.533], [4.805, 7.319, 12.404], [7.913, 9.271, 6.176], [8.308, 4.665, 6.352], [7.144, 5.593, 5.549], [2.264, 9.379, 8.923], [1.166, 2.236, 11.255], [2.872, 6.86, 6.168], [5.365, 10.351, 8.426], [4.643, 6.322, 9.938], [7.734, 9.245, 7.825], [3.959, 10.096, 11.13], [6.051, 6.814, 5.963], [10.375, 3.272, 9.545], [7.751, 3.126, 6.326], [10.48, 9.634, 12.37], [2.004, 0.935, 15.239], [4.18, 0.657, 13.566], [2.789, 9.06, 14.244], [1.903, 3.441, 7.412], [7.165, 7.202, 13.742], [0.908, 4.65, 6.889], [3.385, 5.336, 12.166], [5.087, 0.15, 12.251], [0.64, 10.018, 6.907], [0.274, 8.526, 6.416], [4.538, 0.976, 7.575], [0.105, 1.711, 9.988], [1.712, 7.989, 5.778], [0.365, 8.583, 13.551], [7.407, 9.606, 10.145], [2.206, 5.754, 21.731], [10.154, 2.017, 19.393], [10.18, 2.259, 21.524], [9.178, 0.15, 18.816], [2.207, 9.255, 21.734], [4.623, 2.235, 19.434], [4.665, 5.766, 19.363], [5.918, 7.443, 15.745], [10.063, 6.0, 19.381], [1.486, 9.393, 17.902], [3.673, 9.253, 23.131], [6.337, 0.51, 22.029], [7.452, 2.262, 21.732], [4.925, 5.76, 21.547], [6.337, 7.508, 22.03], [0.876, 2.242, 17.807], [4.968, 0.507, 23.504], [8.193, 6.848, 15.833], [7.783, 4.01, 23.548], [0.045, 9.244, 19.363], [6.025, 4.015, 19.874], [0.568, 3.984, 19.824], [7.45, 9.26, 21.734], [3.421, 3.961, 19.795], [3.673, 2.253, 23.131], [8.93, 2.258, 23.112], [10.222, 7.509, 23.479], [7.782, 0.511, 23.547], [10.178, 5.758, 21.524], [3.672, 5.754, 23.129], [4.924, 9.259, 21.548], [1.067, 7.437, 19.828], [2.431, 0.711, 17.378], [2.525, 7.503, 23.548], [7.151, 3.459, 16.008], [2.525, 4.004, 23.547], [4.968, 7.505, 23.505], [1.093, 0.504, 22.012], [4.443, 5.854, 14.724], [2.206, 7.337, 17.585], [1.093, 4.003, 22.01], [3.687, 7.715, 19.006], [2.524, 0.503, 23.552], [8.211, 1.583, 12.263], [8.93, 5.757, 23.112], [2.025, 3.986, 18.336], [3.672, 0.406, 19.037], [10.223, 4.005, 23.48], [9.194, 7.784, 18.989], [10.22, 0.508, 23.48], [4.968, 4.007, 23.506], [6.023, 7.414, 19.901], [4.926, 2.26, 21.548], [10.24, 4.234, 13.908], [6.091, 0.607, 19.95], [4.968, 9.24, 19.414], [1.964, 6.504, 13.95], [2.208, 2.252, 21.734], [7.144, 3.938, 18.04], [1.092, 7.505, 22.01], [8.929, 9.258, 23.112], [7.316, 0.684, 18.137], [7.452, 5.759, 21.733], [3.361, 2.613, 17.583], [8.318, 2.51, 18.897], [7.783, 7.508, 23.546], [6.337, 4.009, 22.03], [10.178, 9.258, 21.524], [5.882, 2.224, 17.907], [0.936, 0.537, 19.969], [0.761, 5.676, 17.737], [8.574, 5.261, 18.345], [4.659, 3.78, 15.965], [2.844, 3.916, 14.402], [6.355, 9.422, 18.007], [9.979, 4.174, 12.583], [7.127, 7.139, 15.094], [7.281, 7.333, 17.854], [3.957, 10.456, 16.269], [3.625, 7.529, 16.221], [7.563, 2.221, 15.452], [1.204, 2.374, 13.684], [7.818, 1.175, 16.309], [3.234, 5.494, 17.795], [7.669, 2.042, 14.122], [4.642, 6.974, 15.559], [10.094, 5.799, 15.523], [0.974, 7.678, 15.917], [5.799, 5.432, 17.737]]}, "structure_after_r2SCAN": {"cell_angstrom": [10.5, 10.5, 29.0], "elements": "O Si Si Si O O O Si O O O O O O O Si O O Si Si O O Si O O Si O O Si O Si O Si O Si O O O Si O O O O O Si Si O O O Si O O O O Si O O Si O O O O O Si O Si O Si Si Si O O O O Hf O O O Hf Hf O Hf O Hf Hf O O Hf O O O O Hf O O O O Hf Hf O O O Hf O O Hf O O O O Hf O Hf Hf O O Hf Hf Hf O O O O O O O O O Hf O O Hf Hf Hf Hf O O O O Hf O O O O O Ca O O B B Ca O O B Ca O O O B Ca O O", "tags": "000101011001010100111011011100010111100000010000100101010111101011000101121212111112222212121112122222221121222112121211212212111121221211222111111111111111111111", "positions_angstrom": [[7.743, 0.365, 5.782], [9.655, 6.299, 8.4], [7.18, 1.645, 6.657], [8.253, 8.202, 10.516], [1.966, 5.513, 5.984], [2.485, 4.015, 9.837], [10.245, 7.582, 7.615], [2.563, 9.244, 10.555], [1.274, 9.818, 11.391], [6.762, 8.245, 5.587], [7.498, 1.3, 8.235], [9.295, 0.925, 10.434], [8.402, 5.485, 7.75], [6.148, 1.151, 11.634], [0.429, 5.288, 8.322], [6.271, 7.792, 12.491], [3.124, 0.401, 7.008], [3.268, 7.054, 7.746], [3.344, -0.217, 14.683], [1.035, 3.742, 10.525], [7.034, 7.37, 11.146], [9.973, 4.476, 6.03], [3.825, 6.58, 11.29], [6.07, 9.374, 12.731], [5.882, 6.712, 7.574], [1.61, 7.832, 14.37], [9.302, 8.745, 11.591], [9.887, 0.421, 12.964], [1.796, 0.036, 7.878], [5.55, 1.588, 6.457], [4.544, 6.226, 8.332], [2.662, 7.653, 10.921], [3.195, 3.532, 8.424], [9.063, 7.058, 9.695], [3.097, 5.159, 13.691], [8.924, 3.261, 12.008], [0.396, 4.671, 11.686], [1.057, 1.199, 8.772], [6.973, 10.341, 8.784], [4.412, 6.795, 5.448], [4.245, 4.676, 7.95], [9.366, 8.758, 5.596], [4.045, 2.17, 8.533], [4.78, 7.23, 12.408], [7.913, 9.271, 6.176], [8.308, 4.665, 6.352], [7.144, 5.593, 5.549], [2.264, 9.379, 8.923], [1.138, 2.197, 11.223], [2.872, 6.86, 6.168], [5.365, 10.351, 8.426], [4.646, 6.314, 9.931], [7.734, 9.245, 7.825], [3.94, 10.002, 11.081], [6.051, 6.814, 5.963], [10.34, 3.241, 9.521], [7.751, 3.126, 6.326], [10.471, 9.528, 12.361], [2.023, 0.656, 15.154], [4.187, 0.531, 13.494], [2.865, 8.833, 14.125], [1.903, 3.441, 7.412], [7.205, 7.126, 13.613], [0.908, 4.65, 6.889], [3.378, 5.226, 12.082], [5.079, 0.059, 12.163], [0.64, 10.018, 6.907], [0.274, 8.526, 6.416], [4.538, 0.976, 7.575], [0.089, 1.685, 9.962], [1.712, 7.989, 5.778], [0.402, 8.462, 13.51], [7.416, 9.607, 10.145], [2.281, 5.427, 21.569], [10.221, 1.705, 19.236], [10.254, 1.932, 21.362], [9.263, -0.155, 18.644], [2.282, 8.928, 21.572], [4.703, 1.924, 19.276], [4.733, 5.469, 19.211], [5.964, 7.121, 15.63], [10.136, 5.679, 19.215], [1.585, 9.1, 17.8], [3.748, 8.926, 22.969], [6.412, 0.183, 21.867], [7.528, 1.934, 21.57], [5.0, 5.432, 21.385], [6.412, 7.181, 21.868], [0.947, 1.938, 17.658], [5.043, 0.18, 23.342], [8.244, 6.556, 15.656], [7.858, 3.683, 23.386], [0.11, 8.935, 19.206], [6.1, 3.687, 19.718], [0.648, 3.671, 19.668], [7.525, 8.933, 21.572], [3.488, 3.643, 19.655], [3.748, 1.926, 22.969], [9.005, 1.932, 22.95], [10.297, 7.182, 23.317], [7.856, 0.184, 23.385], [10.253, 5.431, 21.362], [3.747, 5.426, 22.967], [5.0, 8.932, 21.386], [1.144, 7.117, 19.663], [2.484, 0.418, 17.27], [2.6, 7.176, 23.385], [7.153, 3.195, 15.861], [2.6, 3.677, 23.385], [5.043, 7.178, 23.342], [1.168, 0.177, 21.85], [4.45, 5.577, 14.61], [2.26, 7.052, 17.474], [1.168, 3.676, 21.847], [3.771, 7.42, 18.875], [2.599, 0.176, 23.39], [8.173, 1.442, 12.148], [9.005, 5.43, 22.95], [2.107, 3.682, 18.191], [3.761, 0.098, 18.902], [10.298, 3.678, 23.318], [9.277, 7.464, 18.825], [10.295, 0.181, 23.318], [5.043, 3.68, 23.343], [6.109, 7.095, 19.74], [5.001, 1.933, 21.386], [10.251, 3.96, 13.862], [6.189, 0.286, 19.788], [5.061, 8.936, 19.25], [1.945, 6.297, 13.894], [2.282, 1.925, 21.571], [7.2, 3.626, 17.897], [1.167, 7.178, 21.847], [9.004, 8.931, 22.95], [7.404, 0.374, 17.97], [7.527, 5.432, 21.57], [3.443, 2.314, 17.446], [8.387, 2.198, 18.744], [7.858, 7.181, 23.384], [6.412, 3.682, 21.868], [10.253, 8.931, 21.362], [5.958, 1.899, 17.749], [1.005, 0.227, 19.812], [0.816, 5.372, 17.566], [8.62, 4.954, 18.225], [4.723, 3.454, 15.756], [2.813, 3.691, 14.263], [6.444, 9.107, 17.841], [9.946, 4.0, 12.544], [7.172, 6.901, 14.948], [7.363, 7.005, 17.699], [4.027, 10.211, 16.149], [3.671, 7.259, 16.105], [7.572, 1.964, 15.322], [1.166, 2.103, 13.619], [7.924, 0.941, 16.169], [3.286, 5.217, 17.688], [7.567, 1.775, 13.99], [4.678, 6.688, 15.442], [10.195, 5.596, 15.378], [1.021, 7.501, 15.842], [5.849, 5.114, 17.59]]}, "run_times": ["melt and quench of 2 cells with the learned potential PET-MAD, 64 runs (162 atoms): 2,116 to 6,489 s each on 4 vCPUs (AMD EPYC, Intel Xeon).", "r²SCAN relaxation, 128 runs (162 atoms): 113 to 1,052 s each on 16 vCPUs (AMD EPYC, Intel Xeon).", "HSE06 single point, 4 runs (162 atoms): 430 to 796 s each on 16 vCPUs (AMD EPYC, Intel Xeon)."]}